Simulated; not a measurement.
{"formula": "CuSnAs", "space_group": "P3m1", "property": "Bader charges", "method": {"name": "r²SCAN, with Bader's analysis of the density", "program": "our DFT code", "known_error": "In our tests on over 100 crystals, our DFT code's and VASP's mean charges of an element differed by 0.01 e in the median, and by about 0.3 e at most, in perchlorates, where our DFT code's match a calculation with all the electrons."}, "notes": ["A Bader charge is not an oxidation state: in a salt it's usually smaller, and in an alloy it also counts how the atoms share the space.", "Our own script averages the atoms' charges, and gives any maximum of the density on a bond between two like atoms of a non-metal or metalloid to those atoms.", "Electrons between the atoms, as in an electride, count as an atom's unless the density has a maximum there.", "The values leave out spin–orbit coupling.", "The remaining notes are on the crystal's structure and ground state.", "r²SCAN puts grey tin, the reference for Sn, about 0.1 eV per atom too far below white tin, the metal (against the real difference in Mehl et al., arXiv:2010.07168). So a metal's formation energy can be about 0.1 eV too high for each Sn atom, as our fit to measured intermetallics also finds, with a wide scatter. That changes its energy above the hull only where elemental Sn is a competing phase."], "values": {"mean_charges_e": {"Cu": -0.01, "Sn": 0.58, "As": -0.58}, "mean_basin_volumes_Å3": {"Cu": 14.9, "Sn": 24.6, "As": 23.5}}, "structure": {"cell": {"a": 4.047, "c": 4.443}, "sites": [["Cu", "1a", 0, 0, 0], ["Sn", "1b", "1/3", "2/3", 0.3425], ["As", "1c", "2/3", "1/3", 0.8859]], "relaxed_in": "r²SCAN", "starting_structure": "a calculated one from the Alexandria database"}, "ground_state": {"method": "r²SCAN", "program": "our DFT code", "energy_above_hull_meV_per_atom": 153, "magnetic_order": "none"}, "run_times": {"this_property": ["Our DFT code, r²SCAN single point with Bader charges (3 atoms, 3,888 k-points): 29 s on 4 vCPUs (AMD EPYC)."]}}